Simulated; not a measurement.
{"fragment": "NO", "formula": "NO", "face": "Rh(100)", "about": "Part of a network of reactions for the thermal atomic layer deposition of Rh on itself. The slab was cut from the crystal at rev-vdW-DF2's lattice (a = 3.811 Å), and is 7.6 Å thick, with its lowest 60% of atoms held. In rev-vdW-DF2 its surface energy is 14% above that of the lowest face that was tried, (111). In rev-vdW-DF2's tests of this slab with Cl, CO and an adatom, a finer k-mesh than the energies' moved an energy of adsorption by up to 0.01 eV (0.6%), a wider cell (where the site was the same) by 0.007 eV (0.4%), and more held layers by 0.02 eV (1.1%), where the percentages are of those energies' mean size.", "method": "Plane-wave PAW DFT. rev-vdW-DF2 made the structures and vibrations, from starts that learned potentials proposed, and r²SCAN+rVV10, optB88-vdW and RPBE are single points on those structures. optB88-vdW is close kin to rev-vdW-DF2, so their agreement shows little, and RPBE has no dispersion, so it binds large fragments too weakly. A star marks what is adsorbed. Each fragment is alone in its cell on a clean face, where a film that grows is crowded and rough. Energies are electronic, with no zero-point energy unless they say so. The slab is Rh80, with its lowest 48 atoms held, in a cell of 1.16 nm² by 25 Å, with a dipole correction. Its k-mesh is 2×2 shifted for structures and 3×3 for energies, which are extrapolated from a Gaussian smearing of 0.2 eV. Each energy had a search for lower electronic states. rev-vdW-DF2's also tested for a magnet, and the other methods have spin only where it found one. Free molecules and solids were relaxed in rev-vdW-DF2 too, in cells and meshes of their own, and each method has one cutoff for them and the slab. Atoms count as bonded within 1.22 times the sum of their covalent radii plus 0.1 Å, and hollows of different stacking aren't told apart. Wavenumbers are with the slab held still, so by the reduced mass the stretch of a bond to one of its atoms is too low, by up to about half where that atom is much the lighter.", "search": "The learned potential PET-MAD relaxed 40 starts, which were made by docking it at random sites. It then tried 16 changes to the lowest. Another learned potential relaxed 48 more starts. DFT relaxed 5 of the proposed structures.", "known_errors": ["Against 9 binding energies of H, O and small molecules on Ru, Rh and Ir, derived from measurements, the mean absolute error was 0.33 eV (29% of the mean size) in rev-vdW-DF2, 0.49 (43%) in r²SCAN+rVV10, 0.33 (29%) in optB88-vdW and 0.29 (25%) in RPBE. In rev-vdW-DF2, all of them were too strong. RPBE's error is mostly that of NH₃ and two alkanes, which it binds too weakly or not at all. In rev-vdW-DF2, 7 differences between them of over 0.2 eV (0.61 on average) were 25% off, and 100% had the right sign. So rev-vdW-DF2 missed our pass mark (0.2 eV and 25%, with differences under 50% off and 85% right in sign). Trends between faces are barely tested. No measured case had a halogen, a precursor or a large ligand, or was on Mo or a compound.", "A random 75 early fragments were searched again, about three times as hard and from another seed. In rev-vdW-DF2 that found a state over 0.1 eV lower (3% of a mean formation energy) in 6 of them, by at most 0.8 eV. The larger ones among them had had about 50 to 65 starts on PET-MAD, where later ones have 112."], "adsorption_energy_eV": {"reaction": "NO(g) → NO*", "unpaired_electrons_in_the_gas": 1, "rev-vdW-DF2": -2.74, "r²SCAN+rVV10": -2.83, "optB88-vdW": -2.69, "RPBE": -2.16, "range": "0.67 eV, 26% of their mean size (0.14 eV without RPBE)", "signs": "agree"}, "formation_energy_eV": {"reaction": "NH3(g) + H2O(g) → NO* + 2.5 H2(g)", "rev-vdW-DF2": 1.47, "r²SCAN+rVV10": 1.63, "optB88-vdW": 1.41, "RPBE": 1.94, "range": "0.53 eV, 33% of their mean size (0.22 eV without RPBE)", "signs": "agree"}, "desorption": {"about": "Whole, by detailed balance with an ideal gas, assuming that every collision sticks with no barrier, on 15 sites a nm². It may react sooner. The adsorbate's atoms vibrate harmonically on a rigid slab, with imaginary modes and those under 50 cm⁻¹ raised to that, which understates the entropy of what is loosely bound.", "°C": [200, 300, 400], "rev-vdW-DF2_zero_point_change_on_adsorbing_eV": 0.07, "free_energy_of_adsorption_at_10_Pa_eV": {"rev-vdW-DF2": [-1.53, -1.29, -1.04], "r²SCAN+rVV10": [-1.61, -1.37, -1.13], "optB88-vdW": [-1.48, -1.23, -0.99], "RPBE": [-0.94, -0.7, -0.46]}, "log10_rate_constant_per_s": {"rev-vdW-DF2": [-12.1, -7.2, -3.7], "r²SCAN+rVV10": [-13.0, -7.9, -4.3], "optB88-vdW": [-11.6, -6.7, -3.3], "RPBE": [-5.8, -2.0, 0.7], "range": [7.2, 5.9, 5.0], "range_without_RPBE": [1.4, 1.2, 1.0]}}, "in_rev-vdW-DF2": {"bonded": "N to 2 Rh", "bonds_to_the_slab_Å": {"N1–Rh(s)": [1.94, 1.94]}, "own_bonds_Å": {"N1–O2": 1.19}, "bader_charge_e": -0.37, "bader_charges_e": {"N1": 0.0, "O2": -0.37}, "work_function_eV": {"clean": 5.37, "with_it": 5.49}, "d_band_centre_of_the_bonded_atoms_when_clean_eV": -1.69, "largest_move_of_a_slab_atom_Å": 0.13, "wavenumbers_cm-1": "60 180 298 367 465 1586", "poses_and_their_eV_above_it_on_the_structures_mesh": [["N to 2 Rh", 0.0], ["N to 2 Rh; O to 2 Rh", 0.08], ["N to 4 Rh", 0.19], ["N to 2 Rh", 0.29], ["N to 1 Rh", 0.38]], "structure_Å": "N1 0.00 0.00 1.50; O2 0.00 0.00 2.69; Rh(s) 1.37 0.01 0.12; Rh(s) -1.37 0.00 0.12"}, "run_times": ["a search for a fragment's poses with the learned potential PET-MAD (82 atoms): 155 s on 16 vCPUs (AMD EPYC).", "relaxations with a learned potential, and not DFT (82 atoms): 8 s on one shared H100.", "rev-vdW-DF2 relaxation of a slab, 6 runs (80 to 82 atoms): 67 to 83 s each on 16 vCPUs (AMD EPYC, Intel Xeon).", "rev-vdW-DF2 single point on a slab, with a search for lower electronic states, 4 runs (80 to 82 atoms): 36 to 1,488 s each on 16 vCPUs (AMD EPYC, Intel Xeon).", "r²SCAN+rVV10 single point on a slab, with a search for lower electronic states, 2 runs (80 to 82 atoms): 157 to 574 s each on 16 vCPUs (AMD EPYC, Intel Xeon).", "optB88-vdW single point on a slab, with a search for lower electronic states, 2 runs (80 to 82 atoms): 49 to 129 s each on 16 vCPUs (AMD EPYC, Intel Xeon).", "RPBE single point on a slab, with a search for lower electronic states, 2 runs (80 to 82 atoms): 47 to 153 s each on 16 vCPUs (AMD EPYC, Intel Xeon).", "rev-vdW-DF2 force constants of an adsorbate by finite differences in the DFT code (82 atoms): 297 s on 16 vCPUs (AMD EPYC)."]}